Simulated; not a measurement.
{"formula": "Cs8SI3Cl3", "space_group": "R-3m", "property": "electric field gradients and quadrupole couplings", "method": {"name": "r²SCAN+rVV10", "program": "dft", "known_error": "In our tests on 74 crystals, 83 quadrupole couplings of various elements lay typically 10% from the measured ones, and within 25% four times in five, though small ones can be far off."}, "notes": ["The gradients are for atoms at rest. Vzz is the tensor's principal value of largest size. A coupling is the size of eQVzz/h, for the isotope's tabulated quadrupole moment Q (Stone, IAEA, INDC(NDS)-0833, 2021). A site's number counts its element's sites in the structure's order.", "Spin–orbit coupling is left out, which can move the gradients at and beside I. In our tests it moved some heavy elements' by next to nothing, and Bi's in Bi₂Se₃ by over half.", "The remaining notes are on the crystal's structure and ground state.", "The gap in r²SCAN+rVV10 is typically 20 to 30% too narrow, by our tests."], "caution": "Some of these results are doubtful; see the notes after them.", "values": {"sites": {"Cs1": {"Vzz_1e21_V_per_m2": -1.32, "asymmetry": 0.0, "isotope": "133Cs", "quadrupole_coupling_size_MHz": 0.109, "highest_NQR_line_MHz": 0.023}, "Cs2": {"Vzz_1e21_V_per_m2": -1.47, "asymmetry": 0.99, "isotope": "133Cs", "quadrupole_coupling_size_MHz": 0.122, "highest_NQR_line_MHz": 0.023}, "S": {"Vzz_1e21_V_per_m2": -0.111, "asymmetry": 0.0, "isotope": "33S", "quadrupole_coupling_size_MHz": 0.187, "highest_NQR_line_MHz": 0.093}, "I": {"Vzz_1e21_V_per_m2": -4.07, "asymmetry": 0.06, "isotope": "127I", "quadrupole_coupling_size_MHz": 67.7, "highest_NQR_line_MHz": 20.3}, "Cl": {"Vzz_1e21_V_per_m2": -0.34, "asymmetry": 1.0, "isotope": "35Cl", "quadrupole_coupling_size_MHz": 0.679, "highest_NQR_line_MHz": 0.392}}}, "structure": {"cell": {"a": 10.086, "c": 26.406}, "sites": [["Cs", "6c", 0, 0, 0.2601], ["Cs", "18h", 0.1583, 0.8417, 0.0695], ["S", "3a", 0, 0, 0], ["I", "9d", 0.5, 0, 0.5], ["Cl", "9e", 0.5, 0, 0]], "relaxed_in": "r²SCAN+rVV10", "starting_structure": "a calculated one from the Alexandria database"}, "ground_state": {"method": "r²SCAN+rVV10", "program": "dft", "energy_above_hull_meV_per_atom": 71, "magnetic_order": "none"}, "notes_on_the_results": {"notes": ["By Löwdin's projections, Cl's p orbital along the axis of Vzz holds 1.83 electrons, and the two across it 1.84 each on average. These counts move charge from anions to cations, so they compare only between sites with like neighbours, and to about 0.03 electron. In our tests an imbalance of under 0.2 electron followed the gradient poorly.", "Where the asymmetry is near 1, Vzz's sign and axis say little."]}, "run_times": {"this_property": ["r²SCAN+rVV10 single point with electric field gradients (15 atoms, 4×4×4 k-mesh): 15 s on 16 vCPUs (Intel Xeon).", "r²SCAN+rVV10 single point (15 atoms, 4×4×4 k-mesh): 12 s on 16 vCPUs (AMD EPYC).", "Together these used 7.2 vCPU-minutes."]}}